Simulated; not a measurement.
{"material": "amorphous Ti₀.₈La₀.₂O₁.₉ on GaN", "family": "amorphous insulators on GaN and silicon carbide", "design": {"channel": "GaN", "host": "Ti", "guest": "La", "share": 0.2, "nitrogen": 0}, "what": "one cell of amorphous Ti₀.₈La₀.₂O₁.₉", "formula": "La8Ti32O76", "method": "Quenched from the melt with the learned potential PET-MAD, which also gave the vibrations, and relaxed with its cell in r²SCAN (our DFT code). The gap with vibrations is from one snapshot, so its difference from the gap at rest is noisy. A gap is at Γ. It passes over one filled level for every 20 anions, and up to as many empty ones that are spread over fewer than ten atoms. Our DFT code is version 0.2.0, and VASP is version 6.6.1, in our patched build r10. PET-MAD gives forces in two ways, as the gradient of its energy and by a quicker direct prediction, which needn't agree with it. This cell was quenched with the gradient, and the glasses in the method's own check against measurements with the direct forces. The optical permittivity is from r²SCAN in VASP.", "check_against_measurements": {"summary": "Barriers for holes were compared with 18 photoemission values from three groups, mostly of simple oxides on GaN. A change of insulator within one group's values was 0.63 eV off, against 1.03 eV for predicting no change, but among the metal oxides alone it was hardly better than predicting no change. Barriers for electrons failed the same check (1.6 eV off, no better than no change), and oxynitrides, the interface's own dipole and the other properties are unchecked.", "properties": {"barrier for holes": {"bar": "missed, with an error in a change of 0.63 eV, where 0.5 was allowed and predicting no change gives 1.03", "least_change_taken_as_resolved": "0.65 eV"}}, "failed": {"barrier for electrons": "an error in a change of 1.63 eV, against a bar of 0.50 and 1.60 for predicting no change"}}, "known_limit": "Against 12 measured cases on GaN and SiC, ten of this method's conduction edges were within about 0.8 eV, as often high as low. MgO's was about 3 eV too low, and that of an oxide of Al and Ti 1.5 eV too high. So a change in the barrier for electrons between insulators was no better than predicting none.", "caveats": ["By our own rule, a cell is partly crystallised if its cations' strongest Bragg peak is over half a perfect crystal's. Glassy ones have 0.15 to 0.4 of it, and some lie between.", "The hybrid's gaps of these glasses can miss those of real films by about 2 eV either way. Silica's is 9.9 eV against a measured 8.9 (Afanas'ev and Stesmans, 2000), and MgO's barriers on GaN are 2.3 eV for holes and 0.1 for electrons, against a measured 1.2 and 2.8 (Supardan and colleagues, 2019)."], "quench_ps": 14.1, "partly_crystallised": false, "density_g_cm3": 3.855, "optical_permittivity_zz": 4.313, "gap_ev": {"r2scan": 3.4, "hse06": 4.574, "dielectric_dependent_pbe0": 5.167, "dielectric_dependent_pbe0_with_vibrations": 4.801}, "cations": {"La": {"anions_around": 7.75, "median_bond_angstrom": 2.527}, "Ti": {"anions_around": 5.156, "median_bond_angstrom": 1.907}}, "largest_force_left_ev_angstrom": 0.045, "structure_from_learned_potential": {"lattice_angstrom": [[11.83, 0.0, 0.0], [0.0, 11.83, 0.0], [0.0, 0.0, 11.83]], "sites_fractional": [["O", 0.5988, 0.767, 0.9611], ["O", 0.0663, 0.2374, 0.5898], ["O", 0.3291, 0.5486, 0.7607], ["O", 0.4238, 0.6221, 0.9282], ["Ti", 0.6379, 0.6773, 0.0924], ["Ti", 0.8234, 0.0335, 0.1753], ["La", 0.838, 0.9501, 0.7121], ["Ti", 0.4738, 0.2346, 0.8707], ["O", 0.2435, 0.5382, 0.2826], ["O", 0.9749, 0.4622, 0.5204], ["O", 0.2846, 0.3112, 0.639], ["Ti", 0.2309, 0.676, 0.547], ["O", 0.5559, 0.9341, 0.4337], ["O", 0.9431, 0.3153, 0.7894], ["La", 0.0139, 0.5534, 0.3396], ["Ti", 0.3726, 0.0019, 0.8428], ["La", 0.7342, 0.831, 0.3601], ["O", 0.3369, 0.1769, 0.8179], ["O", 0.0582, 0.8599, 0.1161], ["Ti", 0.4826, 0.8201, 0.5182], ["O", 0.8844, 0.6933, 0.4557], ["Ti", 0.7979, 0.1668, 0.3956], ["O", 0.7998, 0.6632, 0.055], ["Ti", 0.9259, 0.1764, 0.8571], ["O", 0.3919, 0.017, 0.6788], ["O", 0.781, 0.1351, 0.8158], ["Ti", 0.6414, 0.3842, 0.9989], ["O", 0.663, 0.7148, 0.2322], ["O", 0.6243, 0.2344, 0.9472], ["O", 0.5902, 0.2074, 0.3224], ["O", 0.9904, 0.0433, 0.8229], ["O", 0.2358, 0.7886, 0.6468], ["O", 0.4531, 0.9099, 0.0997], ["Ti", 0.0931, 0.3869, 0.5547], ["O", 0.5925, 0.7122, 0.4697], ["O", 0.4402, 0.8659, 0.855], ["O", 0.2816, 0.0058, 0.9864], ["O", 0.1436, 0.3728, 0.408], ["O", 0.9276, 0.1185, 0.4574], ["Ti", 0.5553, 0.0943, 0.4285], ["Ti", 0.4667, 0.233, 0.221], ["Ti", 0.373, 0.1705, 0.6504], ["O", 0.9922, 0.6442, 0.1426], ["Ti", 0.8581, 0.4425, 0.8121], ["O", 0.3505, 0.3294, 0.2573], ["O", 0.4082, 0.0878, 0.3183], ["O", 0.7371, 0.0502, 0.0474], ["O", 0.7152, 0.4401, 0.8829], ["Ti", 0.9742, 0.7016, 0.799], ["O", 0.9227, 0.4949, 0.95], ["Ti", 0.9738, 0.8107, 0.5026], ["Ti", 0.2824, 0.4221, 0.3598], ["Ti", 0.0742, 0.1084, 0.5071], ["O", 0.532, 0.8304, 0.6554], ["O", 0.9375, 0.7965, 0.9253], ["O", 0.9788, 0.0537, 0.1862], ["O", 0.0066, 0.8748, 0.3556], ["O", 0.991, 0.4042, 0.1663], ["Ti", 0.2875, 0.0248, 0.3871], ["La", 0.3997, 0.5074, 0.1148], ["O", 0.8487, 0.8974, 0.525], ["Ti", 0.4318, 0.7808, 0.0046], ["O", 0.2745, 0.7629, 0.9817], ["Ti", 0.3413, 0.4485, 0.6324], ["O", 0.4852, 0.3963, 0.9158], ["O", 0.5461, 0.3379, 0.1439], ["O", 0.4701, 0.1794, 0.5239], ["O", 0.4704, 0.6924, 0.1236], ["Ti", 0.9217, 0.7723, 0.0839], ["O", 0.7451, 0.0253, 0.3073], ["O", 0.7807, 0.3791, 0.0916], ["O", 0.8302, 0.2049, 0.235], ["Ti", 0.4845, 0.5308, 0.8123], ["Ti", 0.8885, 0.5321, 0.0961], ["O", 0.2211, 0.9677, 0.7774], ["O", 0.6881, 0.1204, 0.5083], ["La", 0.1206, 0.8988, 0.9278], ["O", 0.4141, 0.1543, 0.1019], ["O", 0.1359, 0.0756, 0.3635], ["O", 0.3294, 0.9059, 0.4782], ["O", 0.8362, 0.5301, 0.2565], ["Ti", 0.5034, 0.5741, 0.4381], ["La", 0.7517, 0.6127, 0.6073], ["Ti", 0.9043, 0.2894, 0.1276], ["La", 0.684, 0.4223, 0.2857], ["Ti", 0.3515, 0.0127, 0.1237], ["Ti", 0.2582, 0.6231, 0.8982], ["O", 0.5177, 0.2274, 0.7274], ["O", 0.2444, 0.9585, 0.2353], ["O", 0.5028, 0.5329, 0.2982], ["O", 0.7492, 0.7717, 0.7387], ["Ti", 0.2381, 0.9451, 0.6266], ["O", 0.3823, 0.6814, 0.4962], ["O", 0.5852, 0.633, 0.7636], ["Ti", 0.0755, 0.9527, 0.2467], ["O", 0.2362, 0.5202, 0.9959], ["O", 0.9069, 0.5774, 0.7419], ["O", 0.1134, 0.707, 0.4613], ["O", 0.3872, 0.4573, 0.4772], ["O", 0.6268, 0.4909, 0.4824], ["La", 0.6448, 0.3152, 0.5931], ["O", 0.6693, 0.9479, 0.8274], ["O", 0.5041, 0.0757, 0.9023], ["O", 0.1973, 0.5224, 0.586], ["O", 0.6098, 0.5259, 0.0765], ["Ti", 0.6087, 0.7972, 0.7999], ["O", 0.7655, 0.4333, 0.6765], ["O", 0.9418, 0.204, 0.0056], ["Ti", 0.6675, 0.0777, 0.9153], ["O", 0.0851, 0.9658, 0.576], ["O", 0.7752, 0.3113, 0.4315], ["O", 0.4909, 0.4429, 0.6765], ["O", 0.1189, 0.6827, 0.8369], ["O", 0.2525, 0.0995, 0.5404], ["O", 0.9772, 0.7897, 0.6747], ["O", 0.8354, 0.8726, 0.1681]]}, "structure_after_r2scan": {"lattice_angstrom": [[11.825, 0.167, -0.129], [0.167, 11.922, -0.165], [-0.129, -0.165, 11.796]], "sites_fractional": [["O", 0.5966, 0.7655, 0.9615], ["O", 0.0665, 0.2541, 0.5752], ["O", 0.3297, 0.5496, 0.7621], ["O", 0.424, 0.6204, 0.9343], ["Ti", 0.6376, 0.675, 0.0902], ["Ti", 0.8219, 0.0309, 0.177], ["La", 0.8331, 0.9396, 0.716], ["Ti", 0.4721, 0.2336, 0.8722], ["O", 0.2473, 0.546, 0.2822], ["O", 0.969, 0.4832, 0.5179], ["O", 0.2863, 0.3143, 0.6358], ["Ti", 0.2335, 0.6789, 0.5491], ["O", 0.5545, 0.9391, 0.439], ["O", 0.9384, 0.2994, 0.7897], ["La", 0.0201, 0.56, 0.33], ["Ti", 0.3698, 0.0015, 0.8452], ["La", 0.7291, 0.835, 0.3614], ["O", 0.3343, 0.1826, 0.8175], ["O", 0.0578, 0.8513, 0.1137], ["Ti", 0.4813, 0.8241, 0.5164], ["O", 0.8881, 0.7023, 0.4399], ["Ti", 0.7938, 0.1679, 0.3961], ["O", 0.8006, 0.6591, 0.0462], ["Ti", 0.9217, 0.1665, 0.8602], ["O", 0.3885, 0.0173, 0.6812], ["O", 0.7766, 0.1246, 0.8172], ["Ti", 0.6413, 0.3787, 0.9989], ["O", 0.6728, 0.7134, 0.229], ["O", 0.6229, 0.229, 0.9529], ["O", 0.5858, 0.2097, 0.325], ["O", 0.9866, 0.0328, 0.8233], ["O", 0.2376, 0.7944, 0.6466], ["O", 0.4551, 0.9131, 0.1043], ["Ti", 0.0896, 0.4012, 0.5484], ["O", 0.5903, 0.7177, 0.462], ["O", 0.4336, 0.8651, 0.8568], ["O", 0.2806, 0.0096, 0.9897], ["O", 0.141, 0.3901, 0.4028], ["O", 0.9249, 0.1201, 0.4586], ["Ti", 0.553, 0.0974, 0.4297], ["Ti", 0.4671, 0.2375, 0.219], ["Ti", 0.3699, 0.1709, 0.6532], ["O", 0.99, 0.6392, 0.1398], ["Ti", 0.8602, 0.4315, 0.8168], ["O", 0.3486, 0.3349, 0.2544], ["O", 0.4025, 0.0901, 0.3149], ["O", 0.7367, 0.0467, 0.0479], ["O", 0.7153, 0.4242, 0.8806], ["Ti", 0.9779, 0.6996, 0.7953], ["O", 0.9216, 0.4714, 0.9589], ["Ti", 0.9759, 0.8155, 0.4969], ["Ti", 0.2831, 0.4295, 0.3583], ["Ti", 0.0732, 0.1136, 0.506], ["O", 0.5303, 0.8302, 0.6564], ["O", 0.936, 0.7958, 0.9195], ["O", 0.9779, 0.0484, 0.1827], ["O", 0.0121, 0.8776, 0.3544], ["O", 0.9916, 0.3965, 0.1757], ["Ti", 0.286, 0.0271, 0.386], ["La", 0.4023, 0.5128, 0.1178], ["O", 0.8504, 0.9025, 0.5234], ["Ti", 0.4351, 0.7847, 0.006], ["O", 0.2769, 0.7664, 0.9838], ["Ti", 0.3414, 0.4491, 0.632], ["O", 0.4851, 0.395, 0.9178], ["O", 0.5446, 0.3408, 0.1457], ["O", 0.4656, 0.1782, 0.5252], ["O", 0.4747, 0.6967, 0.1258], ["Ti", 0.9213, 0.7694, 0.0794], ["O", 0.7417, 0.0265, 0.3065], ["O", 0.7788, 0.3732, 0.0959], ["O", 0.8305, 0.2018, 0.2377], ["Ti", 0.4844, 0.5288, 0.8163], ["Ti", 0.8817, 0.5305, 0.0974], ["O", 0.2173, 0.9733, 0.779], ["O", 0.6868, 0.1254, 0.5092], ["La", 0.1225, 0.8975, 0.9298], ["O", 0.4176, 0.1538, 0.1006], ["O", 0.132, 0.0777, 0.3634], ["O", 0.3283, 0.9087, 0.4755], ["O", 0.8354, 0.5299, 0.2541], ["Ti", 0.5072, 0.5792, 0.4428], ["La", 0.7884, 0.5981, 0.5923], ["Ti", 0.9055, 0.2853, 0.1324], ["La", 0.6853, 0.4214, 0.2866], ["Ti", 0.3526, 0.0174, 0.1287], ["Ti", 0.2611, 0.626, 0.9012], ["O", 0.5163, 0.2242, 0.7295], ["O", 0.2433, 0.9601, 0.234], ["O", 0.507, 0.5357, 0.3011], ["O", 0.7473, 0.7587, 0.7298], ["Ti", 0.2362, 0.9497, 0.6279], ["O", 0.384, 0.6865, 0.4988], ["O", 0.578, 0.6311, 0.7709], ["Ti", 0.0768, 0.9494, 0.244], ["O", 0.2352, 0.5279, 0.9979], ["O", 0.9175, 0.5672, 0.7563], ["O", 0.117, 0.7088, 0.4597], ["O", 0.3881, 0.464, 0.4778], ["O", 0.6312, 0.4963, 0.4891], ["La", 0.6444, 0.3175, 0.5974], ["O", 0.6696, 0.9372, 0.8318], ["O", 0.503, 0.0744, 0.8993], ["O", 0.1964, 0.5271, 0.5872], ["O", 0.6127, 0.5238, 0.0756], ["Ti", 0.6099, 0.7881, 0.7946], ["O", 0.7749, 0.4299, 0.6749], ["O", 0.9426, 0.1977, 0.0084], ["Ti", 0.6652, 0.0716, 0.9148], ["O", 0.0844, 0.9714, 0.5748], ["O", 0.7705, 0.3126, 0.4348], ["O", 0.4908, 0.4386, 0.6792], ["O", 0.1239, 0.6907, 0.8336], ["O", 0.2495, 0.1025, 0.5425], ["O", 0.9735, 0.7777, 0.6653], ["O", 0.8368, 0.8699, 0.1654]]}, "run_times": ["r²SCAN and HSE06 on the channel's crystal in our DFT code (4 atoms): 11 s on 16 vCPUs (Intel Xeon).", "melt and quench of the insulator on the channel with PET-MAD, 10 runs (293 atoms): 932 to 1,775 s each on 16 vCPUs (AMD EPYC).", "r²SCAN relaxation of the stack in our DFT code, 10 runs (383 atoms): 616 to 1,020 s each on 16 vCPUs (AMD EPYC, Intel Xeon).", "melt, quench and vibrations of the glass with PET-MAD, on its energy's gradient, 6 runs (116 atoms): 4,289 to 5,906 s each on 4 vCPUs (AMD EPYC).", "r²SCAN relaxation of the glass in our DFT code, 6 runs (116 atoms): 348 to 1,208 s each on 16 vCPUs (AMD EPYC, Intel Xeon).", "levels of the glass in our DFT code, once with HSE06 and twice with dielectric-dependent PBE0, 6 runs (116 atoms): 371 to 544 s each on 16 vCPUs (AMD EPYC)."]}